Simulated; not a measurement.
{"formula": "Sr2Ir4InSb3", "space_group": "P-4m2", "property": "Mössbauer parameters", "of": {"nucleus": "193Ir"}, "method": {"name": "r²SCAN", "program": "dft", "known_error": "These runs use's own PAW data, which differ from the ground state's."}, "notes": ["Spin–orbit coupling is left out, which can move the gradients at and beside Ir, In and Sb. In our tests it moved some heavy elements' by next to nothing, and Bi's in Bi₂Se₃ by over half."], "structure": {"cell": {"a": 4.455, "c": 11.033}, "sites": [["Sr", "2g", 0, 0.5, 0.2504], ["Ir", "1a", 0, 0, 0], ["Ir", "1b", 0.5, 0.5, 0], ["Ir", "2g", 0, 0.5, 0.6342], ["In", "1c", 0.5, 0.5, 0.5], ["Sb", "1d", 0, 0, 0.5], ["Sb", "2g", 0, 0.5, 0.8677]], "relaxed_in": "r²SCAN", "starting_structure": "a calculated one from the Alexandria database"}, "values": {"sites": {"Ir1": {"isomer_shift_mm_per_s": -1.24, "quadrupole_splitting_mm_per_s": -1.1, "Vzz_1e21_V_per_m2": -7.11, "asymmetry": 0, "Vzz_axis": "along c"}, "Ir2": {"isomer_shift_mm_per_s": -1.24, "quadrupole_splitting_mm_per_s": -0.79, "Vzz_1e21_V_per_m2": -5.14, "asymmetry": 0, "Vzz_axis": "along c"}, "Ir3": {"isomer_shift_mm_per_s": 0.11, "quadrupole_splitting_mm_per_s": 2.6, "Vzz_1e21_V_per_m2": 16.7, "asymmetry": 0.19, "Vzz_axis": "at right angles to c"}}, "mean_isomer_shift_mm_per_s": -0.57}, "ground_state": {"method": "r²SCAN", "program": "dft", "energy_above_hull_meV_per_atom": 27, "magnetic_order": "none"}, "notes_on_the_results": {"notes": ["The parameters are for atoms at rest. Velocities are for the γ ray of 73 keV. The splitting has the sign of eQVzz, for the ground level's tabulated quadrupole moment Q of +751 mb (Stone, IAEA, INDC(NDS)-0833, 2021). A site's number counts its element's sites in the structure's order.", "By Löwdin's projections in the DFT code, Ir1's d orbitals hold 8.22 electrons, and dxy + dx²−y² − (dxz + dyz)/2 − dz² is −0.22, with z along the axis of Vzz; Ir2's d orbitals hold 8.21 electrons, and dxy + dx²−y² − (dxz + dyz)/2 − dz² is −0.15, with z along the axis of Vzz; Ir3's d orbitals hold 8.31 electrons, and dxy + dx²−y² − (dxz + dyz)/2 − dz² is −0.01, with z along the axis of Vzz. These counts move charge from anions to cations, so they compare only between sites with like neighbours, and to about 0.03 electron. A positive imbalance makes Vzz more positive, but uneven p orbitals, which aren't counted, often outweigh it.", "The isomer shift is against Ir metal, from the density at the nucleus by a straight line that is fitted to the measured shifts of 7 sites. So few sites make the known error itself unsure, and five of them are complex ions, which we calculated in salts of our own choice."]}, "run_times": {"this_property": ["r²SCAN single point with electric field gradients (10 atoms, 1,800 k-points): 2.8 min on 4 vCPUs (Intel Xeon).", "r²SCAN single point with electric field gradients on a coarser k-mesh as a check (10 atoms, 784 k-points): 2.6 min on 4 vCPUs (Intel Xeon).", "r²SCAN single point (10 atoms, 384 k-points): 35 s on 4 vCPUs (AMD EPYC).", "Together these used 24 vCPU-minutes."]}}